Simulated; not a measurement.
{"formula": "Ti6GeSb2", "space_group": "P-62m", "property": "Bader charges", "method": {"name": "r²SCAN, with Bader's analysis of the density", "program": "our DFT code", "known_error": "In our tests on over 100 crystals, our DFT code's and VASP's mean charges of an element differed by 0.01 e in the median, and by about 0.3 e at most, in perchlorates, where our DFT code's match a calculation with all the electrons."}, "notes": ["A Bader charge is not an oxidation state: in a salt it's usually smaller, and in an alloy it also counts how the atoms share the space.", "Our own script averages the atoms' charges, and gives any maximum of the density on a bond between two like atoms of a non-metal or metalloid to those atoms.", "Electrons between the atoms, as in an electride, count as an atom's unless the density has a maximum there.", "The values leave out spin–orbit coupling."], "values": {"mean_charges_e": {"Ti": 1.01, "Ge": -2.28, "Sb": -1.89}, "mean_basin_volumes_Å3": {"Ti": 12.9, "Ge": 24.1, "Sb": 30.3}}, "structure": {"cell": {"a": 7.076, "c": 3.731}, "sites": [["Ti", "3f", 0.3925, 0, 0], ["Ti", "3g", 0.7592, 0, 0.5], ["Ge", "1a", 0, 0, 0], ["Sb", "2d", "1/3", "2/3", 0.5]], "relaxed_in": "r²SCAN", "starting_structure": "a calculated one from the Open Quantum Materials Database"}, "ground_state": {"method": "r²SCAN", "program": "our DFT code", "energy_above_hull_meV_per_atom": 0, "magnetic_order": "none"}, "run_times": {"this_property": ["Our DFT code, r²SCAN single point with Bader charges (9 atoms, 637 k-points): 33 s on 4 vCPUs (AMD EPYC)."]}}